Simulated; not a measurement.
{"formula": "B4C", "space_group": "Cm", "property": "a dopant's or impurity's charge states, levels and formation energy", "of": {"defect": "interstitial Pt"}, "series": ["Guests between the atoms in B4C (Cm)", "Pt between the atoms in different crystals"], "results": {"r²SCAN": {"method": {"name": "r²SCAN supercell at one k-point, searched from several starting structures in PBEsol, with more supplied afterwards, corrected for its size, and set against HSE06's band edges, with the energies of the states that are stable or nearly so from a larger supercell of 315 atoms", "program": "VASP 6.6.1 for the supercells and the alignment of the band edges, and our DFT code for the host's permittivities, gap in HSE06 and competing phases, with our own scripts for the search, the relaxations and the size correction", "known_error": "As it's run here, against 10 measured levels of interstitials (all in Si or Ge), this method was 0.08 eV off on average, or 7% of the gap (18% at worst), where guessing mid-gap is 27% off. Any that it didn't find in the gap (2) count as at its edge. That passed our mark. As it's run here, against 33 measured levels of 4d and 5d metals on a site (21 in Si or Ge), this method was 0.18 eV off on average, or 14% of the gap (35% at worst), and mostly too high, where guessing mid-gap is 26% off. Any that it didn't find in the gap (5) count as at its edge. That passed our mark. The tests of the method as it's run here weren't blind: the calculation, and our rules for which values count, were refined after results on those cases had been seen, though nothing was fitted to them. Formation energies were checked only for 8 interstitial 3d metals in Si, and were 0.43 eV (16%) from measured ones on average, and mostly too low.", "formation_energies": "They are VASP's, all lowered by 0.10 eV, which is our DFT code's difference from it on single points at a charge of 0, each with its own elements. That is because VASP's PAW files here are lighter. At a charge of −3 the shifted energy still lies about 0.15 eV above our DFT code's."}, "values": {"host_band_gap_in_HSE06_eV": 3.8, "stable_charges": [2, 1, 0, -2, -3], "transition_levels": [{"charges": "+2/+1", "above_valence_band_eV": 0.55, "below_conduction_band_eV": 3.24}, {"charges": "+1/0", "above_valence_band_eV": 1.04, "below_conduction_band_eV": 2.76}, {"charges": "0/-2", "above_valence_band_eV": 2.77, "below_conduction_band_eV": 1.03}, {"charges": "-2/-3", "above_valence_band_eV": 3.1, "below_conduction_band_eV": 0.69}], "formation_energy_with_fermi_level_at_valence_band_top_eV": {"+4": 6.12, "+3": 5.96, "+2": 5.54, "+1": 6.1, "0": 7.14, "-1": 10.43, "-2": 12.68, "-3": 15.78, "-4": 19.65}, "formation_energy_with_fermi_level_in_mid_gap_eV": 7.14, "growth_for_these_energies": {"favours_the_defect": "most", "chemical_potentials_from_elements_at_0_K_eV": {"Pt": -0.35}, "in_equilibrium_with": ["elemental C", "solid Pt₂B (structure by analogy)"]}, "unpaired_electrons": {"+2": 0, "+1": 1, "0": 0, "-2": 0, "-3": 1}}, "bader_charges": {"method": "Bader's partition of r²SCAN's density in our DFT code, on VASP's structures and spins, in units of e. They are usually much smaller than formal charges.", "by_the_cell's_charge": {"+2": {"guest": -0.52, "nearest_neighbours": [{"element": "B", "count": 9, "mean_charge": 0.43, "in_the_perfect_crystal": 0.6}, {"element": "C", "count": 1, "mean_charge": -2.49, "in_the_perfect_crystal": -2.66}]}, "+1": {"guest": -0.41, "nearest_neighbours": [{"element": "B", "count": 8, "mean_charge": 0.46, "in_the_perfect_crystal": 0.56}, {"element": "C", "count": 1, "mean_charge": -2.51, "in_the_perfect_crystal": -2.66}]}, "0": {"guest": -0.46, "nearest_neighbours": [{"element": "B", "count": 10, "mean_charge": 0.53, "in_the_perfect_crystal": 0.6}, {"element": "C", "count": 1, "mean_charge": -2.55, "in_the_perfect_crystal": -2.66}]}, "−2": {"guest": -0.67, "nearest_neighbours": [{"element": "B", "count": 7, "mean_charge": 0.68, "in_the_perfect_crystal": 0.66}, {"element": "C", "count": 1, "mean_charge": -2.38, "in_the_perfect_crystal": -2.07}]}, "−3": {"guest": -0.71, "nearest_neighbours": [{"element": "B", "count": 8, "mean_charge": 0.79, "in_the_perfect_crystal": 0.83}, {"element": "C", "count": 1, "mean_charge": -2.38, "in_the_perfect_crystal": -2.07}]}}}, "second_code": {"method": "Our DFT code repeated the stable states in r²SCAN as single points on VASP's structures and spins, with its own PAW files and its own energies of the elements. It then searched each for a lower electronic state, with the spin free and the atoms held. The structures, the band edges, any change in a larger supercell and any hydrogen-like estimate are taken from the first calculation, so those aren't checked.", "levels_above_valence_band": {"(+2/+1)": {"VASP_eV": 0.55, "dft_eV": 0.57, "difference_as_percent_of_the_gap": 0.4}, "(+1/0)": {"VASP_eV": 1.04, "dft_eV": 1.02, "difference_as_percent_of_the_gap": -0.6}, "(0/−2)": {"VASP_eV": 2.77, "dft_eV": 2.72, "difference_as_percent_of_the_gap": -1.3}, "(−2/−3)": {"VASP_eV": 3.1, "dft_eV": 3.05, "difference_as_percent_of_the_gap": -1.4}}, "formation_energy_from_the_elements_in_mid_gap": {"VASP_eV": 6.88, "dft_eV": 6.79, "difference_as_percent": -1.4}, "search_by_charge": {"+2": "It found no state more than 0.05 eV lower.", "+1": "It found no state more than 0.05 eV lower.", "0": "It found no state more than 0.05 eV lower.", "−2": "It found no state more than 0.05 eV lower.", "−3": "It found no state more than 0.05 eV lower."}}, "g0w0": {"method": "Our DFT code ran G₀W₀ from r²SCAN, without spin–orbit coupling, on the host's own cell, with a k-mesh of 4×4×4, and on the defect's closed shells, with the supercell's 120 sites and one k-point. A closed shell's quasiparticle gives the level with the atoms held, and our own code corrects that for the cell's size, taking its charge as a point. VASP's energy of the relaxation that follows is added where an electron leaves, and subtracted where one arrives. A level that takes several electrons at once is the mean of its steps. These levels weren't converged in the cell's size or checked against measurements, and a d or f level can depend strongly on the functional from which G₀W₀ starts.", "host's_gap_eV": 4.06, "levels": {"(+2/+1)": {"r²SCAN's_level_as_percent_of_HSE06's_gap": 15, "G₀W₀'s_level_above_its_valence_band_eV": 0.43, "as_percent_of_its_gap": 11, "steps": [{"from_charge": 2, "to_charge": 1, "G₀W₀'s_level_with_the_atoms_held_eV": 0.75, "r²SCAN's_relaxation_energy_eV": 0.31, "change_in_a_larger_supercell_eV": -0.01}]}, "(+1/0)": {"r²SCAN's_level_as_percent_of_HSE06's_gap": 27, "G₀W₀'s_level_above_its_valence_band_eV": 0.96, "as_percent_of_its_gap": 24, "steps": [{"from_charge": 0, "to_charge": 1, "G₀W₀'s_level_with_the_atoms_held_eV": 0.66, "r²SCAN's_relaxation_energy_eV": 0.3}]}, "(0/−2)": {"r²SCAN's_level_as_percent_of_HSE06's_gap": 73, "G₀W₀'s_level_above_its_valence_band_eV": 2.8, "as_percent_of_its_gap": 69, "steps": [{"from_charge": 0, "to_charge": -1, "G₀W₀'s_level_with_the_atoms_held_eV": 4.02, "r²SCAN's_relaxation_energy_eV": 0.75, "change_in_a_larger_supercell_eV": 0.15}, {"from_charge": -2, "to_charge": -1, "G₀W₀'s_level_with_the_atoms_held_eV": 1.85, "r²SCAN's_relaxation_energy_eV": 0.52, "change_in_a_larger_supercell_eV": -0.19}]}, "(−2/−3)": {"r²SCAN's_level_as_percent_of_HSE06's_gap": 82, "G₀W₀'s_level_above_its_valence_band_eV": 3.06, "as_percent_of_its_gap": 75, "steps": [{"from_charge": -2, "to_charge": -3, "G₀W₀'s_level_with_the_atoms_held_eV": 3.46, "r²SCAN's_relaxation_energy_eV": 0.25, "change_in_a_larger_supercell_eV": -0.15}]}}}}, "HSE06": {"method": {"name": "HSE06 supercell at one k-point, with the atoms relaxed from where r²SCAN left them after a search in PBEsol, and from the structures that were supplied afterwards, and corrected for its size, with r²SCAN's changes of energy in a larger supercell of 315 atoms", "program": "Our DFT code, after the semilocal runs in VASP 6.6.1, with our own scripts for the search, the relaxations and the size correction", "known_error": "As it's run here, against 9 measured levels of interstitials (all in Si or Ge), this method was 0.13 eV off on average, or 12% of the gap (28% at worst), where guessing mid-gap is 26% off. Any that it didn't find in the gap (2) count as at its edge. That missed our pass mark, since it lacked over a fifth of the levels. It gave no value for 1 more. As it's run here, against 33 measured levels of 4d and 5d metals on a site (21 in Si or Ge), this method was 0.12 eV off on average, or 10% of the gap (32% at worst), and mostly too high, where guessing mid-gap is 26% off. Any that it didn't find in the gap (6) count as at its edge. That passed our mark. The tests of the method as it's run here weren't blind: the calculation, and our rules for which values count, were refined after results on those cases had been seen, though nothing was fitted to them."}, "values": {"host_band_gap_eV": 3.81, "stable_charges": [2, 1, 0, -2, -3, -4], "transition_levels": [{"charges": "+2/+1", "above_valence_band_eV": 0.41, "below_conduction_band_eV": 3.39}, {"charges": "+1/0", "above_valence_band_eV": 0.88, "below_conduction_band_eV": 2.93}, {"charges": "0/-2", "above_valence_band_eV": 2.73, "below_conduction_band_eV": 1.08}, {"charges": "-2/-3", "above_valence_band_eV": 2.96, "below_conduction_band_eV": 0.85}, {"charges": "-3/-4", "above_valence_band_eV": 3.68, "below_conduction_band_eV": 0.13}]}}, "DD-RSH-CAM": {"method": {"name": "DD-RSH-CAM supercell at one k-point, with the atoms relaxed from where r²SCAN left them after a search in PBEsol, and from the structures that were supplied afterwards, and corrected for its size, with r²SCAN's changes of energy in a larger supercell of 315 atoms", "program": "Our DFT code, after the semilocal runs in VASP 6.6.1, with our own scripts for the search, the relaxations and the size correction", "known_error": "As it's run here, against 9 measured levels of interstitials (all in Si or Ge), this method was 0.23 eV off on average, or 20% of the gap (54% at worst), and mostly too high, where guessing mid-gap is 26% off. Any that it didn't find in the gap (2) count as at its edge. That missed our pass mark, since it lacked over a fifth of the levels. It gave no value for 1 more. As it's run here, against 31 measured levels of 4d and 5d metals on a site (21 in Si or Ge), this method was 0.17 eV off on average, or 13% of the gap (32% at worst), and mostly too high, where guessing mid-gap is 25% off. Any that it didn't find in the gap (6) count as at its edge. That passed our mark. It gave no value for 2 more. The tests of the method as it's run here weren't blind: the calculation, and our rules for which values count, were refined after results on those cases had been seen, though nothing was fitted to them."}, "values": {"host_band_gap_eV": 4.02, "stable_charges": [2, 1, 0, -2, -3, -4], "transition_levels": [{"charges": "+2/+1", "above_valence_band_eV": 0.47, "below_conduction_band_eV": 3.55}, {"charges": "+1/0", "above_valence_band_eV": 0.98, "below_conduction_band_eV": 3.03}, {"charges": "0/-2", "above_valence_band_eV": 2.9, "below_conduction_band_eV": 1.11}, {"charges": "-2/-3", "above_valence_band_eV": 3.09, "below_conduction_band_eV": 0.93}, {"charges": "-3/-4", "above_valence_band_eV": 3.79, "below_conduction_band_eV": 0.23}]}}}, "formation_energy_from_the_elements_in_mid_gap": {"about": "The guest comes from its element at 0 K, and any atom that it replaces returns to its own, so no compound limits their chemical potentials. The Fermi level is in the middle of HSE06's gap, and each method has its own lowest charge there. The elements have r²SCAN's structures and magnetic orders in each method, but for weak moments and moves worth under 0.05 eV, and any change that r²SCAN found in a larger supercell is added in each. Unless it's noted otherwise, the r²SCAN and rev-vdW-DF2 values are VASP's, shifted by our DFT code's difference from it on single points in r²SCAN. The HSE06 value comes from the same code and supercells as its levels, with no dispersion forces. The rev-vdW-DF2 value comes from single points in VASP on r²SCAN's structures and spins, at each charge within 0.5 eV of the lowest in r²SCAN. HSE06's and rev-vdW-DF2's formation energies haven't been checked against measurements. HSE06's value rests on elemental Pt, and a hybrid is poorly suited to a metal with partly filled d bands.", "r²SCAN": {"program": "VASP, shifted towards our DFT code", "charge": 0, "energy_eV": 6.79}, "HSE06": {"program": "our DFT code", "charge": 0, "energy_eV": 6.4, "by_charge_with_fermi_level_at_valence_band_top_eV": {"+2": 5.1, "+1": 5.52, "0": 6.4, "−2": 11.87, "−3": 14.83, "−4": 18.5}}, "rev-vdW-DF2": {"program": "VASP, shifted towards our DFT code", "charge": 0, "energy_eV": 6.48}, "agreement": {"on_the_sign": "they agree", "spread_eV": 0.39, "spread_as_percent_of_the_mean_size": 6}}, "explaining_quantities": {"about": "These are for the first supercell, and the charges that came out stable, except those whose energy is only an estimate. Each functional relaxes from the last one's structure, and stops once it's predicted to gain under 8 meV more (16 in r²SCAN, after its first step), so distances may be a few hundredths of an Å off its own minimum, or still the last one's. One k-point can split bonds that should be equal, by as much as 6% for a soft centre in a narrow gap, and so a splitting of that size doesn't show a real distortion. A guest's move off its site may be false too. Orbitals are Kohn–Sham ones at the supercell's one k-point, which misses the band edges, and count from that functional's own valence-band top with no correction for the cell's charge, so they aren't transition levels. The nearest atoms needn't all be bonded.", "host_band_edges_on_r²SCAN's_structure_with_the_mean_potentials_aligned": {"r²SCAN": {"valence_band_top_eV": 0.0, "conduction_band_bottom_eV": 3.24}, "HSE06": {"valence_band_top_eV": -0.43, "conduction_band_bottom_eV": 3.37}}, "host_static_permittivity_in_r²SCAN_principal_values": [7.3, 8.0, 8.2], "r²SCAN": {"moments_and_shares": "within VASP's atomic spheres", "by_charge": {"+2": {"nearest_atoms_Å": {"B": [1.97, 1.97, 2.1, 2.15, 2.17, 2.2, 2.22, 2.28, 2.35], "C": [2.21]}, "largest_move_of_a_host_atom_Å": 0.38, "the_cell's_moment_μB": 0, "highest_filled_orbital": {"eV": -0.25, "percent_on_the_guest": 18}, "lowest_empty_orbital": {"eV": 1.01, "percent_on_the_guest": 27}}, "+1": {"nearest_atoms_Å": {"B": [1.96, 1.97, 2.14, 2.14, 2.29, 2.3, 2.33, 2.39], "C": [2.13]}, "largest_move_of_a_host_atom_Å": 0.43, "the_cell's_moment_μB": 1, "moment_on_the_guest_μB": 0.27, "highest_filled_orbital": {"eV": 0.54, "percent_on_the_guest": 31}, "lowest_empty_orbital": {"eV": 0.99, "percent_on_the_guest": 34}}, "0": {"no_atom_moved_in_this_functional": true, "nearest_atoms_Å": {"B": [2.02, 2.02, 2.12, 2.13, 2.16, 2.23, 2.24, 2.33, 2.34, 2.44], "C": [2.17]}, "largest_move_of_a_host_atom_Å": 0.38, "the_cell's_moment_μB": 0, "highest_filled_orbital": {"eV": 0.65, "percent_on_the_guest": 31}, "lowest_empty_orbital": {"eV": 3.25, "percent_on_the_guest": 3}}, "-2": {"nearest_atoms_Å": {"B": [1.95, 2.14, 2.15, 2.18, 2.2, 2.22, 2.31, 2.39], "C": [2.17]}, "largest_move_of_a_host_atom_Å": 2.19, "the_cell's_moment_μB": 0, "highest_filled_orbital": {"eV": 0.94, "percent_on_the_guest": 14}, "lowest_empty_orbital": {"eV": 1.88, "percent_on_the_guest": 38}}, "-3": {"nearest_atoms_Å": {"B": [1.96, 2.14, 2.14, 2.18, 2.18, 2.2, 2.28, 2.29], "C": [2.18]}, "largest_move_of_a_host_atom_Å": 2.19, "the_cell's_moment_μB": 1, "moment_on_the_guest_μB": 0.33, "highest_filled_orbital": {"eV": 1.6, "percent_on_the_guest": 37}, "lowest_empty_orbital": {"eV": 2.22, "percent_on_the_guest": 41}}}}, "HSE06": {"moments_and_shares": "Hirshfeld's and Voronoi's, in our DFT code", "by_charge": {"+2": {"nearest_atoms_Å": {"B": [1.98, 1.97, 2.1, 2.14, 2.17, 2.2, 2.2, 2.26, 2.34], "C": [2.18, 2.45]}, "largest_move_of_a_host_atom_Å": 0.37, "the_cell's_moment_μB": 0, "highest_filled_orbital": {"eV": -0.29, "percent_on_the_guest": 13}, "lowest_empty_orbital": {"eV": 1.52, "percent_on_the_guest": 18}}, "+1": {"nearest_atoms_Å": {"B": [1.96, 1.96, 2.13, 2.13, 2.28, 2.29, 2.33, 2.44], "C": [2.1]}, "largest_move_of_a_host_atom_Å": 0.42, "the_cell's_moment_μB": 1, "moment_on_the_guest_μB": 0.31, "highest_filled_orbital": {"eV": 0.57, "percent_on_the_guest": 21}, "lowest_empty_orbital": {"eV": 1.58, "percent_on_the_guest": 25}}, "0": {"nearest_atoms_Å": {"B": [2.01, 2.01, 2.12, 2.13, 2.15, 2.23, 2.24, 2.33, 2.34, 2.46], "C": [2.17]}, "largest_move_of_a_host_atom_Å": 0.37, "the_cell's_moment_μB": 0, "highest_filled_orbital": {"eV": 0.65, "percent_on_the_guest": 20}, "lowest_empty_orbital": {"eV": 3.84, "percent_on_the_guest": 1}}, "-2": {"nearest_atoms_Å": {"B": [1.95, 2.13, 2.14, 2.18, 2.2, 2.22, 2.31, 2.4], "C": [2.14]}, "largest_move_of_a_host_atom_Å": 2.19, "the_cell's_moment_μB": 0, "highest_filled_orbital": {"eV": 0.89, "percent_on_the_guest": 8}, "lowest_empty_orbital": {"eV": 2.46, "percent_on_the_guest": 26}}, "-3": {"nearest_atoms_Å": {"B": [1.94, 2.13, 2.14, 2.19, 2.19, 2.21, 2.28, 2.28], "C": [2.17]}, "largest_move_of_a_host_atom_Å": 2.18, "the_cell's_moment_μB": 1, "moment_on_the_guest_μB": 0.35, "highest_filled_orbital": {"eV": 1.6, "percent_on_the_guest": 24}, "lowest_empty_orbital": {"eV": 2.8, "percent_on_the_guest": 29}}, "-4": {"nearest_atoms_Å": {"B": [1.94, 2.14, 2.14, 2.16, 2.16, 2.21, 2.22, 2.23], "C": [2.2]}, "largest_move_of_a_host_atom_Å": 2.15, "the_cell's_moment_μB": 0, "highest_filled_orbital": {"eV": 1.87, "percent_on_the_guest": 27}, "lowest_empty_orbital": {"eV": 3.85, "percent_on_the_guest": 7}}}}, "DD-RSH-CAM": {"moments_and_shares": "Hirshfeld's and Voronoi's, in our DFT code", "by_charge": {"+2": {"nearest_atoms_Å": {"B": [1.97, 1.97, 2.09, 2.14, 2.18, 2.2, 2.21, 2.27, 2.35], "C": [2.19, 2.45]}, "largest_move_of_a_host_atom_Å": 0.37, "the_cell's_moment_μB": 0, "highest_filled_orbital": {"eV": -0.34, "percent_on_the_guest": 11}, "lowest_empty_orbital": {"eV": 1.75, "percent_on_the_guest": 17}}, "+1": {"nearest_atoms_Å": {"B": [1.96, 1.96, 2.13, 2.13, 2.28, 2.29, 2.33], "C": [2.1]}, "largest_move_of_a_host_atom_Å": 0.42, "the_cell's_moment_μB": 1, "moment_on_the_guest_μB": 0.32, "highest_filled_orbital": {"eV": 0.49, "percent_on_the_guest": 19}, "lowest_empty_orbital": {"eV": 1.83, "percent_on_the_guest": 24}}, "0": {"nearest_atoms_Å": {"B": [2.01, 2.01, 2.12, 2.13, 2.15, 2.23, 2.24, 2.33, 2.34, 2.46], "C": [2.18]}, "largest_move_of_a_host_atom_Å": 0.37, "the_cell's_moment_μB": 0, "highest_filled_orbital": {"eV": 0.59, "percent_on_the_guest": 19}, "lowest_empty_orbital": {"eV": 4.05, "percent_on_the_guest": 1}}, "-2": {"nearest_atoms_Å": {"B": [1.95, 2.14, 2.14, 2.18, 2.2, 2.23, 2.32, 2.41], "C": [2.15]}, "largest_move_of_a_host_atom_Å": 2.19, "the_cell's_moment_μB": 0, "highest_filled_orbital": {"eV": 0.92, "percent_on_the_guest": 8}, "lowest_empty_orbital": {"eV": 2.72, "percent_on_the_guest": 25}}, "-3": {"nearest_atoms_Å": {"B": [1.94, 2.14, 2.15, 2.19, 2.19, 2.21, 2.28, 2.29], "C": [2.18]}, "largest_move_of_a_host_atom_Å": 2.18, "the_cell's_moment_μB": 1, "moment_on_the_guest_μB": 0.35, "highest_filled_orbital": {"eV": 1.6, "percent_on_the_guest": 23}, "lowest_empty_orbital": {"eV": 3.04, "percent_on_the_guest": 28}}, "-4": {"nearest_atoms_Å": {"B": [1.94, 2.14, 2.14, 2.16, 2.16, 2.21, 2.23, 2.24], "C": [2.21]}, "largest_move_of_a_host_atom_Å": 2.15, "the_cell's_moment_μB": 0, "highest_filled_orbital": {"eV": 1.84, "percent_on_the_guest": 25}, "lowest_empty_orbital": {"eV": 4.06, "percent_on_the_guest": 6}}}}}, "structure": {"host": {"relaxed_in": "r²SCAN", "relaxed_by": "our DFT code", "cell": {"a": 8.752, "b": 5.594, "c": 5.045, "beta": 118.81}, "sites": [["B", "2a", 0, 0, 0], ["B", "2a", 0.1853, 0, 0.6569], ["B", "2a", 0.3835, 0, 0.6313], ["B", "2a", 0.694, 0, 0.8085], ["B", "4b", 0.0249, 0.1624, 0.324], ["B", "4b", 0.1327, 0.2567, 0.1186], ["B", "4b", 0.251, 0.2543, 0.5142], ["B", "4b", 0.3567, 0.1609, 0.3041], ["C", "2a", 0.1965, 0, 0.9944], ["C", "2a", 0.5729, 0, 0.9234], ["C", "2a", 0.8176, 0, 0.701]], "starting_structure": "a calculated one from the Alexandria database"}, "defect_in_r²SCAN": {"supercell_vectors_Å": [[-4.862, 0.0, 8.841], [-8.752, -5.594, 0.0], [8.752, -5.594, 0.0]], "the_16_nearest_atoms_from_the_guest_by_charge_Å": {"+2": [["B", 1.88, -0.59, -0.03], ["B", -0.09, -1.96, -0.18], ["B", 1.74, 1.16, -0.04], ["B", -1.51, -1.26, 0.88], ["B", -0.06, 0.14, -2.16], ["B", 0.14, 2.19, -0.16], ["C", -1.31, 0.18, 1.77], ["B", -1.59, -1.18, -1.0], ["B", -1.41, 1.58, 0.85], ["B", -1.48, 1.53, -1.0], ["C", -1.53, 0.18, -1.92], ["B", 2.28, 0.22, 1.49], ["B", 2.28, 0.21, -1.56], ["B", -0.33, 0.18, 3.0], ["B", -0.52, -2.69, 1.34], ["C", 1.26, 0.2, -2.77]], "+1": [["B", 1.44, 1.3, -0.26], ["B", 1.45, -1.3, -0.26], ["C", -1.48, 0.01, 1.53], ["B", -0.11, -2.11, -0.33], ["B", -0.1, 2.11, -0.33], ["B", -1.65, -1.45, 0.67], ["B", -1.65, 1.46, 0.67], ["B", 1.95, 0.0, 1.28], ["B", -0.32, 0.0, -2.37], ["B", -1.7, -1.38, -1.14], ["B", -1.7, 1.39, -1.14], ["B", 1.88, 0.0, -1.65], ["C", -1.74, 0.01, -2.02], ["B", -0.58, 0.0, 2.83], ["C", 1.19, 0.01, 2.77], ["C", 1.0, 0.0, -2.96]], "0": [["B", 1.58, -1.24, -0.17], ["B", 1.57, 1.25, -0.16], ["B", 0.08, -2.11, -0.25], ["B", 0.07, 2.11, -0.24], ["B", -0.16, 0.01, -2.15], ["C", -1.38, 0.01, 1.67], ["B", -1.54, -1.42, 0.78], ["B", -1.54, 1.44, 0.78], ["B", -1.58, -1.35, -1.05], ["B", -1.58, 1.37, -1.05], ["B", 2.05, 0.01, 1.33], ["C", -1.63, 0.01, -1.97], ["B", 2.07, 0.0, -1.57], ["B", -0.44, 0.01, 2.92], ["C", 1.13, 0.01, -2.85], ["C", 1.31, 0.01, 2.83]], "-2": [["B", 1.33, 1.36, 0.39], ["B", -1.24, -0.76, -1.57], ["B", -0.22, -2.06, 0.58], ["C", -0.53, -1.92, -0.86], ["B", -1.77, 0.66, 1.1], ["B", -0.94, -0.86, 1.79], ["B", -1.98, 0.71, -0.7], ["B", 1.13, -0.64, 1.91], ["B", -0.51, 1.67, -1.63], ["B", 2.63, 0.66, -0.62], ["C", 2.47, -0.75, -1.46], ["B", 1.75, 2.1, -1.17], ["B", -0.28, -0.71, -2.91], ["B", 2.77, 0.66, 1.14], ["C", 0.07, -0.78, 2.97], ["B", 1.22, -2.81, 0.47]], "-3": [["B", 1.42, 1.31, 0.32], ["B", -1.2, -0.79, -1.59], ["B", -0.18, -2.05, 0.57], ["B", -0.94, -0.86, 1.77], ["C", -0.47, -1.94, -0.88], ["B", -1.96, 0.68, -0.68], ["B", -1.8, 0.62, 1.12], ["B", 1.17, -0.65, 1.85], ["B", -0.4, 1.59, -1.59], ["B", 2.71, 0.64, -0.67], ["B", -0.24, -0.74, -2.92], ["B", 1.84, 2.07, -1.22], ["C", 0.11, -0.8, 2.94], ["C", 2.56, -0.77, -1.51], ["B", 2.84, 0.63, 1.09], ["B", 1.26, -2.82, 0.45]]}}}, "notes": {"on all the methods": ["Charges from +4 to −4 were calculated, in a supercell of 120 atoms whose images lie 10.1 Å apart. There, at one mean-value k-point, away from Γ, VASP relaxed 248 defect structures with PBEsol, and then, with r²SCAN, the best at each charge that the defect held. A relaxation stops, often at its first step in the second functional, once it is predicted to gain under 4 meV more in the first or 8 meV in the second (16 after its first step), and that gain is counted. One that runs out of steps may have up to 50 meV left. The size correction (after Kumagai and Oba) uses a static permittivity of 7.3 to 8.2 by axis. Of the structures in PBEsol, 156 began from random places, at charges of +4, +3, +2, +1, 0, −1 and −2. An earlier best structure at each such charge was also relaxed further in PBEsol, towards a tolerance of 0.2 meV. Where PBEsol left other forms near the best there, the lowest few were relaxed in r²SCAN too. Last, three in PBEsol began from the best structure of a nearby charge. That stage, with its finds carried to nearby charges, lowered the first supercell's own state by 0.40 eV at +4, 0.43 eV at +3 and 0.42 eV at +2. After all that, three more structures were supplied, since other runs of ours suggested a lower state or a further stable charge. At −2, −3 and −4 there were three that we had reached by relaxations, at this charge or others, from a structure that our searches by DFT had found for another guest in this crystal. Each was relaxed in r²SCAN in the first supercell and, if it was sound there, in the larger one, which decides. That lowered r²SCAN's own state by 0.71 eV at −2, 2.00 eV at −3 and 2.13 eV at −4. Each form that we had reached so was also tried in PBEsol at any nearby charge where it seemed promising, and only the best were supplied.", "But for what was supplied, only its likeliest places and some random ones were calculated, so a lower one may have been missed.", "A guest that takes a host atom's site, and leaves that atom between the others, can count as this defect too, but the search often misses such forms. The values aren't compared with those of the two as separate defects, which may cost less.", "Only the nearest neighbours are listed, so longer bonds may be left out.", "Every value leaves out spin–orbit coupling, which in r²SCAN hardly changes the host's gap. It is strong in the 5d shell of Pt, so any level or spin that involves that shell is less sure.", "The host was relaxed with its symmetry kept. On a coarser k-mesh that both codes took, VASP's gap with the supercell's PAW files differs from our DFT code's in HSE06 by −0.003 eV (−0.1%), and in DD-RSH-CAM by −0.001 eV (+0.0%).", "DD-RSH-CAM's share of exact exchange comes from the electronic permittivity in r²SCAN, and wasn't made self-consistent. Fitted to the screening in the random-phase approximation on r²SCAN's bands, its inverse range is 1.51 Å⁻¹.", "The search can still miss a lower structure. In 91 settled defects of a random sample, twelve further random starting structures at each charge that they held lowered the least energy at some Fermi level by over 0.1 eV in 11, in r²SCAN's first supercell. The median of those falls was 0.4 eV (17% of the gap), and the largest 1.9 eV. Counting unstable charges too, 27 of 424 states fell by over 0.1 eV. This record's search had one more round than was tested there, and how often that still misses a structure wasn't measured.", "At a charge of +4, +3 and +2, the search's last stage replaced its earlier state, for a gain of under 0.5 eV. That earlier state could still be the lower in a larger supercell or a hybrid.", "To scale any error here, 0.1 eV is 2.6% of this crystal's gap in HSE06. The tests and other runs of ours that the methods' notes cite mostly used earlier builds of the programs."], "on r²SCAN": ["Aligned by the mean electrostatic potential, HSE06's valence-band top lies 0.43 eV below r²SCAN's, and its conduction-band bottom 0.13 eV above r²SCAN's, whose gap is 3.24 eV with the supercell's settings. Unless it is said below, a deep level stays put while those edges move, so its depth changes by that edge's shift.", "With r²SCAN, VASP also relaxed the states that are stable or nearly so in a larger supercell, of 315 atoms whose images lie 13.3 Å apart, and corrected them likewise. That changed their energies by −0.10 eV at +2, −0.11 eV at +1, −0.11 eV at 0, +0.04 eV at −1, −0.15 eV at −2, −0.31 eV at −3 and −0.42 eV at −4. The results include those changes, while the structures and the relaxation that follows a capture are the first cell's. Any other charge takes the change of the nearest one that was repeated. Counting from the valence-band top, the first cell alone gave (+2/+1) at 0.56 eV; (+1/0) at 1.04 eV; (0/−2) at 2.79 eV; (−2/−3) at 3.26 eV. A still larger cell might move (−2/−3) and the formation energy by up to as much again, either way.", "The level (0/−2) takes more than one electron at once (negative U), and there the charge −1 lies 0.52 eV higher.", "At a charge of +2, it has 9 B at 1.97 to 2.35 Å and 1 C at 2.21 Å. At a charge of +1, with one unpaired electron and 33% of the atoms' spin on one Pt, it has 8 B at 1.96 to 2.39 Å and 1 C at 2.13 Å. At a charge of 0, it has 10 B at 2.02 to 2.44 Å and 1 C at 2.17 Å. At a charge of −2, it has 7 B at 1.95 to 2.31 Å and 1 C at 2.17 Å, and one B atom has moved 2.2 Å away from it. At a charge of −3, with one unpaired electron and 42% of the atoms' spin on one Pt, it has 8 B at 1.96 to 2.29 Å and 1 C at 2.18 Å, and one B atom has moved 2.2 Å away from it.", "At a charge of +4 it or the atoms near it can rearrange, but the best such structure that was found misses being stable by 0.57 eV where it comes nearest: it has 6 B at 1.96 to 2.19 Å and 1 C at 2.05 Å, and one B atom has moved 2.2 Å away from it.", "From its element at 0 K, whatever else that would form, it costs 0.35 eV less.", "Of that relaxation, 0.04 eV is the correction for the cell's size, mostly for the ions' polarisation beyond it. The motion and its forces are only those within the cell. By the forces that set off that motion, the phonons' mean energy is 66 meV, and so the Huang–Rhys factor is 4.4. That makes the band 0.33 eV wide at half its height in the cold, and 0.35 eV at 300 K. The two states' parabolas cross 5.2 eV up, which is the classical barrier to capture without light. Any error in HSE06's gap passes into these energies. Stiff modes rule the phonons' mean energy, so the Huang–Rhys factor is a lower bound. This isn't the light of a transition within Pt's own d or f shells, which wasn't calculated. In our tests of an earlier version of this method in GaN, emission peaks were 0.15 to 0.9 eV too low, or 4 to 26% of its gap.", "Where Pt has a partly filled d or f shell, its levels are less sure, since r²SCAN misplaces such a shell.", "The size correction reaches 4.5 eV in the first supercell, so the energy at a charge of +4, +3, +2 and −4 is less sure. HSE06 often makes so wide a gap too narrow, by a few tenths of an eV or, in the widest, by over 2 eV, so levels may lie further from one edge or both than is given, and one just inside the true gap may be missed. The edges' error also passes into the formation energies of charged states, and of those with a shallow or localised carrier.", "The chemical potentials rest on energies at 0 K in r²SCAN, by our DFT code, of the elements, the host and any competing phases, each relaxed within its symmetry and searched for lower magnetic states in small cells. Those phases were picked from lists of known and predicted crystals by earlier calculations and learned potentials' estimates, so one may have been missed. Unmeasured cells that seem to be only the host with a little of the guest weren't counted.", "At a charge of −2 and −3 it has in effect taken one B's site in the first supercell, so the atom without a site is the host's."], "on HSE06": ["Our DFT code then relaxed the perfect cell and twelve of the defect's structures in HSE06, on the same lattice. The perfect cell's atoms hardly moved. The valence-band top and the gap of 3.81 eV are HSE06's by our DFT code for the crystal's own cell, whose atoms were relaxed likewise, but on a k-mesh and with its symmetry kept. That widened the gap by 0.01 eV.", "At each structure's end our DFT code searched for a lower electronic state, with the net spin free. The atoms were held in that search, so it can miss a state that is lower only once they have moved. For the states that count it found none more than 0.03 eV lower.", "Last, this hybrid relaxed the defect straight from each supplied structure. At −2, −3 and −4 that gave the state that counts, whose gain on relaxing is from there.", "With r²SCAN, VASP also relaxed the states that are stable or nearly so in a larger supercell, of 315 atoms whose images lie 13.3 Å apart, and corrected them likewise. That changed their energies by −0.10 eV at +2, −0.11 eV at +1, −0.11 eV at 0, +0.04 eV at −1, −0.15 eV at −2, −0.31 eV at −3 and −0.42 eV at −4. HSE06 wasn't run in that cell, and its energies at those charges are given the same changes. A still larger cell might move a level by up to as much again, either way. Any other charge takes the change of the nearest one that was repeated.", "It takes more than one electron at once (negative U), and there the charge −1 lies 0.61 eV higher. (−2/−3) lies 2.96 eV above the valence-band top and 0.85 eV below the conduction-band bottom. (−3/−4) lies 3.68 eV above the valence-band top and 0.13 eV below the conduction-band bottom.", "Counting from the valence-band top, the study from r²SCAN's energies, in HSE06's gap of 3.80 eV on r²SCAN's structure, has (+2/+1) at 0.55 eV; (+1/0) at 1.04 eV; (0/−2) at 2.77 eV; (−2/−3) at 3.10 eV.", "At a charge of +2, it has 9 B at 1.97 to 2.34 Å and 1 C at 2.18 Å. At a charge of +1, with one unpaired electron and 31% of the atoms' spin on one Pt, it has 7 B at 1.96 to 2.33 Å and 1 C at 2.10 Å. At a charge of 0, it has 9 B at 2.01 to 2.34 Å and 1 C at 2.17 Å. At a charge of −2, it has 7 B at 1.95 to 2.31 Å and 1 C at 2.14 Å, and one B atom has moved 2.2 Å away from it. At a charge of −3, with one unpaired electron and 35% of the atoms' spin on one Pt, it has 8 B at 1.94 to 2.28 Å and 1 C at 2.17 Å, and one B atom has moved 2.2 Å away from it.", "The defect's own relaxation in HSE06 gained 0.01 eV at +4, 0.02 eV at +3, 0.01 eV at +2, 0.02 eV at +1, 0.01 eV at 0, 0.01 eV at −1, 0.02 eV at −2, 0.01 eV at −3 and 0.01 eV at −4.", "Of that relaxation, 0.04 eV is the correction for the cell's size, mostly for the ions' polarisation beyond it. The motion and its forces are only those within the cell. By the forces that set off that motion, the phonons' mean energy is 66 meV, and so the Huang–Rhys factor is 5.2. That makes the band 0.35 eV wide at half its height in the cold, and 0.38 eV at 300 K. The two states' parabolas cross 4.9 eV up, which is the classical barrier to capture without light. Any error in HSE06's gap passes into these energies. Stiff modes rule the phonons' mean energy, so the Huang–Rhys factor is a lower bound. This isn't the light of a transition within Pt's own d or f shells, which wasn't calculated. This hybrid's light, as it's calculated here, wasn't checked against measurement.", "Where Pt has a partly filled d or f shell, its levels are less sure, since its starting structures and spins come mostly from semilocal functionals, and a hybrid too can misplace such a shell. That near the conduction-band bottom, and at so high a charge, (−3/−4) may not lie in the gap at all, given the error of the correction for the cell's size.", "HSE06 often makes so wide a gap too narrow, by a few tenths of an eV or, in the widest, by over 2 eV, so levels may lie further from one edge or both than is given, and one just inside the true gap may be missed.", "At a charge of −2, −3 and −4 it has in effect taken one B's site in the first supercell, so the atom without a site is the host's."], "on DD-RSH-CAM": ["Our DFT code then relaxed the perfect cell and twelve of the defect's structures in DD-RSH-CAM, on the same lattice. The perfect cell's atoms hardly moved. The valence-band top and the gap of 4.02 eV are DD-RSH-CAM's by our DFT code for the crystal's own cell, whose atoms were relaxed likewise, but on a k-mesh and with its symmetry kept. That narrowed the gap by 0.01 eV. DD-RSH-CAM's share of exact exchange falls from 100% at short range to 15% at long range, which is the inverse of the crystal's electronic permittivity, and is half way between at 0.3 Å.", "At each structure's end our DFT code searched for a lower electronic state, with the net spin free. The atoms were held in that search, so it can miss a state that is lower only once they have moved. For the states that count it found none more than 0.03 eV lower.", "Last, this hybrid relaxed the defect straight from each supplied structure. At −2, −3 and −4 that gave the state that counts, whose gain on relaxing is from there.", "With r²SCAN, VASP also relaxed the states that are stable or nearly so in a larger supercell, of 315 atoms whose images lie 13.3 Å apart, and corrected them likewise. That changed their energies by −0.10 eV at +2, −0.11 eV at +1, −0.11 eV at 0, +0.04 eV at −1, −0.15 eV at −2, −0.31 eV at −3 and −0.42 eV at −4. DD-RSH-CAM wasn't run in that cell, and its energies at those charges are given the same changes. A still larger cell might move a level by up to as much again, either way. Any other charge takes the change of the nearest one that was repeated.", "It takes more than one electron at once (negative U), and there the charge −1 lies 0.54 eV higher. (−2/−3) lies 3.09 eV above the valence-band top and 0.93 eV below the conduction-band bottom. (−3/−4) lies 3.79 eV above the valence-band top and 0.23 eV below the conduction-band bottom.", "Counting from the valence-band top, the study from r²SCAN's energies, in HSE06's gap of 3.8 eV, has (+2/+1) at 0.55 eV; (+1/0) at 1.04 eV; (0/−2) at 2.77 eV; (−2/−3) at 3.10 eV.", "At a charge of +2, it has 9 B at 1.97 to 2.35 Å and 1 C at 2.19 Å. At a charge of +1, with one unpaired electron and 32% of the atoms' spin on one Pt, it has 7 B at 1.96 to 2.33 Å and 1 C at 2.10 Å. At a charge of 0, it has 9 B at 2.01 to 2.34 Å and 1 C at 2.18 Å. At a charge of −2, it has 7 B at 1.95 to 2.32 Å and 1 C at 2.15 Å, and one B atom has moved 2.2 Å away from it. At a charge of −3, with one unpaired electron and 35% of the atoms' spin on one Pt, it has 8 B at 1.94 to 2.29 Å and 1 C at 2.18 Å, and one B atom has moved 2.2 Å away from it.", "At a charge of +4 it can rearrange, but the best such structure that was found misses being stable by 0.73 eV where it comes nearest: it has 6 B at 1.96 to 2.19 Å and 1 C at 2.05 Å, and one B atom has moved 2.2 Å away from it.", "The defect's own relaxation in DD-RSH-CAM gained 0.01 eV at +4, 0.02 eV at +3, 0.01 eV at +2, 0.03 eV at +1, 0.01 eV at 0, 0.01 eV at −1, 0.02 eV at −2, 0.01 eV at −3 and 0.01 eV at −4.", "The atoms then move, by 2.5 amu^½ Å in mass-weighted distance, and give 0.33 eV to phonons, so the emission peaks at 2.70 eV. Of that relaxation, 0.04 eV is the correction for the cell's size, mostly for the ions' polarisation beyond it. The motion and its forces are only those within the cell. By the forces that set off that motion, the phonons' mean energy is 68 meV. That makes the band 0.35 eV wide at half its height in the cold, and 0.38 eV at 300 K. The two states' parabolas cross 5.5 eV up, which is the classical barrier to capture without light. Any error in DD-RSH-CAM's gap passes into these energies. Stiff modes rule the phonons' mean energy, and far softer ones the atoms' motion, so that Huang–Rhys factor can't be trusted. This isn't the light of a transition within Pt's own d or f shells, which wasn't calculated. This hybrid's light, as it's calculated here, wasn't checked against measurement.", "Where Pt has a partly filled d or f shell, its levels are less sure, since its starting structures and spins come mostly from semilocal functionals, and a hybrid too can misplace such a shell. That near the conduction-band bottom, and at so high a charge, (−3/−4) may not lie in the gap at all, given the error of the correction for the cell's size.", "At a charge of −2, −3 and −4 it has in effect taken one B's site in the first supercell, so the atom without a site is the host's."]}, "run_times": ["HSE06 single point, with a search for lower states, in our DFT code, 2 runs (120 to 121 atoms): 63 to 161 s each on 8 vCPUs (AMD EPYC).", "HSE06 relaxation, with a search for lower states, in our DFT code, 10 runs (120 to 121 atoms): 82 to 826 s each on 8 vCPUs (AMD EPYC, Intel Xeon).", "HSE06 band edges of the host in our DFT code (15 atoms): 17 s on 16 vCPUs (AMD EPYC).", "HSE06 relaxation of the host's own cell in our DFT code (15 atoms): 28 s on 8 vCPUs (AMD EPYC).", "HSE06 band edges of the host in our DFT code (15 atoms): 174 s on 8 vCPUs (Intel Xeon).", "DD-RSH-CAM single point, with a search for lower states, in our DFT code, 2 runs (120 to 121 atoms): 174 to 288 s each on 8 vCPUs (AMD EPYC, Intel Xeon).", "DD-RSH-CAM relaxation, with a search for lower states, in our DFT code, 10 runs (120 to 121 atoms): 95 to 2,068 s each on 8 vCPUs (AMD EPYC, Intel Xeon).", "DD-RSH-CAM band edges of the host in our DFT code (15 atoms): 22 s on 16 vCPUs (AMD EPYC).", "DD-RSH-CAM relaxation of the host's own cell in our DFT code (15 atoms): 44 s on 8 vCPUs (AMD EPYC).", "DD-RSH-CAM band edges of the host in our DFT code (15 atoms): 63 s on 8 vCPUs (AMD EPYC).", "HSE06 relaxation, with a search for lower states, in our DFT code, 3 runs (121 atoms): 14 to 18 s each on one H100.", "DD-RSH-CAM relaxation, with a search for lower states, in our DFT code, 3 runs (121 atoms): 21 to 27 s each on one H100.", "HSE06 single point of a reference in our DFT code (1 atoms): 16 s on 8 vCPUs (AMD EPYC).", "r²SCAN single point, with a search for lower states, in our DFT code, 6 runs (120 to 121 atoms): 71 to 140 s each on 8 vCPUs (AMD EPYC, AMD EPYC 9755, Intel Xeon).", "r²SCAN single point of a reference in our DFT code (1 atoms): 3 s on 8 vCPUs (AMD EPYC).", "G₀W₀ of the host in our DFT code (15 atoms): 35 s on 16 vCPUs (Intel Xeon).", "G₀W₀ of a doped supercell in our DFT code, 3 runs (121 atoms): 45 to 82 s each on 16 vCPUs (AMD EPYC, AMD EPYC 9755)."]}